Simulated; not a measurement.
{"series": "Core levels after adsorption of TiF4 on the metals, nitrides and oxides that meet in selective deposition", "what_changes": "the surface", "about": "These values are gathered from the members' own records, and the series may have further members that aren't given here. A pair of members is compared in the methods that have both. The methods disagree on it if two put it in opposite orders, each by more than any stated margin, and it's otherwise too close to tell if one is within that margin. Signs are counted likewise. A percentage is null where the mean size is within the margin. Agreement between methods doesn't show that they're right.", "quantities": [{"quantity": "Ti 2p3/2 binding energy from the Fermi level, in eV", "methods_and_checks": ["Plane-wave PAW DFT in VASP 6.6.1, as the difference of total energies with and without a core hole, corrected on a surface for the hole's periodic images. Each functional takes the same structure, which r²SCAN+rVV10 in our DFT code relaxed, mostly from a learned potential's proposal. Each element's binding energies are tied to one measured line, so the functionals' agreement on their size shows little, and it's their changes between members that test them. The runs have a frozen core, and on our test molecules r²SCAN's 2p shifts of Al, Si, P and S were on average 6 to 7% larger than all-electron PySCF's, by up to 0.6 eV, and some metals' were off by as large a share or more. A small shift whose initial- and final-state parts nearly cancel can be off by a larger one. A member with unlike atoms of an element gives the sort that its note names. Unless the quantity names an element, that atom can be of another element from one member to the next, as the one that binds comes first. Outside metals each face has its own zero, its vacuum level, so a change of binding energy between faces includes that of their potentials, and spectra wouldn't show it as it stands. Members can differ in their site and coverage, and their own records have the known errors."], "members": [{"member": "bare Ru(0001)", "note": "2p3/2 of Ti in TiF4, bonded to 4 F, and to Ru of the surface; its own record has a doubt; its sort is unchecked against measurements. The runs have no spin, and for such a Ti cases with and without spin compare poorly.", "RPBE": 455.71, "PBEsol": 455.69}, {"member": "Ru(0001), with a quarter layer of O in hcp hollows (2×2)", "note": "2p3/2 of Ti in TiF4, bonded to 4 F, and to O of the surface; its own record has a doubt; its sort is unchecked against measurements. The runs have no spin, and for such a Ti cases with and without spin compare poorly.", "RPBE": 456.44, "PBEsol": 456.38}, {"member": "bare Mo(110)", "note": "2p3/2 of Ti in TiF4, bonded to 4 F, and to Mo of the surface; its own record has a doubt; its sort is unchecked against measurements. The runs have no spin, and for such a Ti cases with and without spin compare poorly.", "RPBE": 455.39, "PBEsol": 455.38}, {"member": "bare TiN(100)", "note": "2p3/2 of Ti in TiF4, bonded to 4 F, and to N of the surface; its own record has a doubt; its sort is unchecked against measurements. The runs have no spin, and for such a Ti cases with and without spin compare poorly.", "RPBE": 455.41, "PBEsol": 455.41}]}, {"quantity": "shift from free TiF4's Ti bonded to 4 F, in eV", "methods_and_checks": ["Plane-wave PAW DFT in VASP 6.6.1, as the difference of total energies with and without a core hole, corrected on a surface for the hole's periodic images. Each functional takes the same structure, which r²SCAN+rVV10 in our DFT code relaxed, mostly from a learned potential's proposal. Each element's binding energies are tied to one measured line, so the functionals' agreement on their size shows little, and it's their changes between members that test them. The runs have a frozen core, and on our test molecules r²SCAN's 2p shifts of Al, Si, P and S were on average 6 to 7% larger than all-electron PySCF's, by up to 0.6 eV, and some metals' were off by as large a share or more. A small shift whose initial- and final-state parts nearly cancel can be off by a larger one. A member with unlike atoms of an element gives the sort that its note names. Unless the quantity names an element, that atom can be of another element from one member to the next, as the one that binds comes first. Outside metals each face has its own zero, its vacuum level, so a change of binding energy between faces includes that of their potentials, and spectra wouldn't show it as it stands. Members can differ in their site and coverage, and their own records have the known errors."], "members": [{"member": "bare Ru(0001)", "note": "2p3/2 of Ti in TiF4, bonded to 4 F, and to Ru of the surface; counted from free TiF4's Ti bonded to 4 F; its own record has a doubt; its sort is unchecked against measurements. The runs have no spin, and for such a Ti cases with and without spin compare poorly.", "RPBE": -6.34, "PBEsol": -6.08}, {"member": "Ru(0001), with a quarter layer of O in hcp hollows (2×2)", "note": "2p3/2 of Ti in TiF4, bonded to 4 F, and to O of the surface; counted from free TiF4's Ti bonded to 4 F; its own record has a doubt; its sort is unchecked against measurements. The runs have no spin, and for such a Ti cases with and without spin compare poorly.", "RPBE": -5.46, "PBEsol": -5.26}, {"member": "bare Mo(110)", "note": "2p3/2 of Ti in TiF4, bonded to 4 F, and to Mo of the surface; counted from free TiF4's Ti bonded to 4 F; its own record has a doubt; its sort is unchecked against measurements. The runs have no spin, and for such a Ti cases with and without spin compare poorly.", "RPBE": -7.08, "PBEsol": -6.82}, {"member": "bare TiN(100)", "note": "2p3/2 of Ti in TiF4, bonded to 4 F, and to N of the surface; counted from free TiF4's Ti bonded to 4 F; its own record has a doubt; its sort is unchecked against measurements. The runs have no spin, and for such a Ti cases with and without spin compare poorly.", "RPBE": -8.88, "PBEsol": -8.62}, {"member": "hydroxylated monoclinic HfO₂(-111), with 2.3 terminal OH and 2.3 bridging OH per nm²", "note": "2p3/2 of Ti in TiF4, bonded to 4 F, and to 2 O of the surface; counted from free TiF4's Ti bonded to 4 F; its own record has a doubt; its sort is unchecked against measurements. Its energy was slow to settle, probably as electrons drifted into a level that the hole pulls down, so every functional's value may include some or all of that transfer. Its values, but for PBEsol's, are from a second start, which stops sooner, with less transfer of electrons, and where a transfer is real the first may be the better.", "r²SCAN": -3.13, "HSE06": -2.98, "PBEsol": -3.18}, {"member": "amorphous SiO₂ with 4.1 OH per nm²", "note": "2p3/2 of Ti in TiF4, bonded to 4 F, and to 2 O of the surface; counted from free TiF4's Ti bonded to 4 F; its own record has a doubt; its sort is unchecked against measurements. Its energy was slow to settle, probably as electrons drifted into a level that the hole pulls down, so every functional's value may include some or all of that transfer. Its values, but for PBEsol's, are from a second start, which stops sooner, with less transfer of electrons, and where a transfer is real the first may be the better.", "r²SCAN": -1.86, "HSE06": -1.78, "PBEsol": -1.94}, {"member": "α-cristobalite SiO₂(101) with 4.9 single silanols per nm²", "note": "2p3/2 of Ti in TiF4, bonded to 4 F, and to 2 O of the surface; counted from free TiF4's Ti bonded to 4 F; its own record has a doubt; its sort is unchecked against measurements. Its energy was slow to settle, probably as electrons drifted into a level that the hole pulls down, so every functional's value may include some or all of that transfer. Its values, but for PBEsol's, are from a second start, which stops sooner, with less transfer of electrons, and where a transfer is real the first may be the better.", "HSE06": -1.38, "PBEsol": -1.55}, {"member": "α-cristobalite SiO₂(101) with 2.4 OSiMe₃ and 2.4 OH per nm²", "note": "2p3/2 of Ti in TiF4, bonded to 4 F, and to O of the surface; counted from free TiF4's Ti bonded to 4 F; its own record has a doubt; its sort is unchecked against measurements. Its energy was slow to settle, probably as electrons drifted into a level that the hole pulls down, so every functional's value may include some or all of that transfer.", "r²SCAN": -2.73, "HSE06": -2.44, "PBEsol": -2.76}]}, {"quantity": "F 1s binding energy from the Fermi level, in eV", "methods_and_checks": ["Plane-wave PAW DFT in VASP 6.6.1, as the difference of total energies with and without a core hole, corrected on a surface for the hole's periodic images. Each functional takes the same structure, which r²SCAN+rVV10 in our DFT code relaxed, mostly from a learned potential's proposal. Each element's binding energies are tied to one measured line, so the functionals' agreement on their size shows little, and it's their changes between members that test them. The runs have a frozen core, and on our test molecules r²SCAN's 2p shifts of Al, Si, P and S were on average 6 to 7% larger than all-electron PySCF's, by up to 0.6 eV, and some metals' were off by as large a share or more. A small shift whose initial- and final-state parts nearly cancel can be off by a larger one. A member with unlike atoms of an element gives the sort that its note names. Unless the quantity names an element, that atom can be of another element from one member to the next, as the one that binds comes first. Outside metals each face has its own zero, its vacuum level, so a change of binding energy between faces includes that of their potentials, and spectra wouldn't show it as it stands. Members can differ in their site and coverage, and their own records have the known errors."], "members": [{"member": "bare Ru(0001)", "note": "1s of F in TiF4, bonded to Ti, and to Ru of the surface; the mean of 2 at 683.74 and 1 at 684.11 in r²SCAN; its sort is unchecked against measurements", "r²SCAN": 683.86, "RPBE": 683.8, "PBEsol": 683.89}, {"member": "Ru(0001), with a quarter layer of O in hcp hollows (2×2)", "note": "1s of F in TiF4, bonded to Ti, and to Ru of the surface; its sort is unchecked against measurements", "r²SCAN": 683.75, "RPBE": 683.67, "PBEsol": 683.78}, {"member": "bare Mo(110)", "note": "1s of F in TiF4, bonded to Ti, and to Mo of the surface; its sort is unchecked against measurements", "r²SCAN": 684.45, "RPBE": 684.37, "PBEsol": 684.49}, {"member": "bare TiN(100)", "note": "1s of F in TiF4, bonded to Ti, and to Ti of the surface; its sort is unchecked against measurements", "r²SCAN": 685.3, "RPBE": 685.12, "PBEsol": 685.2}], "agreement": {"margin": 0.1, "all methods": {"on_each_member's_sign": {"agree": 4, "disagree": 0}, "on_each_pair's_order": {"agree": 6, "disagree": 0}}, "RPBE against r²SCAN": {"on_each_member's_sign": {"agree": 4, "disagree": 0}, "on_each_pair's_order": {"agree": 6, "disagree": 0}, "mean_difference": -0.1, "mean_absolute_difference_as_percent_of_the_mean_size": 0.0, "mean_absolute_difference_in_changes_between_members_as_percent_of_their_mean_size": 6.9}, "PBEsol against r²SCAN": {"on_each_member's_sign": {"agree": 4, "disagree": 0}, "on_each_pair's_order": {"agree": 6, "disagree": 0}, "mean_difference": 0.0, "mean_absolute_difference_as_percent_of_the_mean_size": 0.0, "mean_absolute_difference_in_changes_between_members_as_percent_of_their_mean_size": 8.0}}}, {"quantity": "shift from free TiF4's F bonded to Ti, in eV", "methods_and_checks": ["Plane-wave PAW DFT in VASP 6.6.1, as the difference of total energies with and without a core hole, corrected on a surface for the hole's periodic images. Each functional takes the same structure, which r²SCAN+rVV10 in our DFT code relaxed, mostly from a learned potential's proposal. Each element's binding energies are tied to one measured line, so the functionals' agreement on their size shows little, and it's their changes between members that test them. The runs have a frozen core, and on our test molecules r²SCAN's 2p shifts of Al, Si, P and S were on average 6 to 7% larger than all-electron PySCF's, by up to 0.6 eV, and some metals' were off by as large a share or more. A small shift whose initial- and final-state parts nearly cancel can be off by a larger one. A member with unlike atoms of an element gives the sort that its note names. Unless the quantity names an element, that atom can be of another element from one member to the next, as the one that binds comes first. Outside metals each face has its own zero, its vacuum level, so a change of binding energy between faces includes that of their potentials, and spectra wouldn't show it as it stands. Members can differ in their site and coverage, and their own records have the known errors."], "members": [{"member": "bare Ru(0001)", "note": "1s of F in TiF4, bonded to Ti, and to Ru of the surface; the mean of 2 at -4.04 and 1 at -3.67 in r²SCAN; counted from free TiF4's F bonded to Ti; its sort is unchecked against measurements", "r²SCAN": -3.91, "RPBE": -3.95, "PBEsol": -3.75}, {"member": "Ru(0001), with a quarter layer of O in hcp hollows (2×2)", "note": "1s of F in TiF4, bonded to Ti, and to Ru of the surface; counted from free TiF4's F bonded to Ti; its sort is unchecked against measurements", "r²SCAN": -3.86, "RPBE": -3.93, "PBEsol": -3.73}, {"member": "bare Mo(110)", "note": "1s of F in TiF4, bonded to Ti, and to Mo of the surface; counted from free TiF4's F bonded to Ti; its sort is unchecked against measurements", "r²SCAN": -3.74, "RPBE": -3.8, "PBEsol": -3.59}, {"member": "bare TiN(100)", "note": "1s of F in TiF4, bonded to Ti, and to Ti of the surface; counted from free TiF4's F bonded to Ti; its sort is unchecked against measurements", "r²SCAN": -4.82, "RPBE": -4.87, "PBEsol": -4.71}, {"member": "β-Si₃N₄(0001) with 6.0 NH₂ and 6.0 NH per nm²", "note": "1s of F in TiF4, bonded to Ti; the mean of 2 at -4.06 and 2 at -3.59 in r²SCAN; counted from free TiF4's F bonded to Ti; its sort is unchecked against measurements", "r²SCAN": -3.83, "HSE06": -3.85, "PBEsol": -3.85}, {"member": "hydroxylated α-Al₂O₃(0001), with 15.3 bridging OH per nm²", "note": "1s of F in TiF4, bonded to Ti; the mean of 2 at -3.72 and 2 at -3.34 in r²SCAN; counted from free TiF4's F bonded to Ti; its own record has a doubt; its sort is unchecked against measurements", "r²SCAN": -3.53, "HSE06": -3.56, "PBEsol": -3.54}, {"member": "hydroxylated monoclinic HfO₂(-111), with 2.3 terminal OH and 2.3 bridging OH per nm²", "note": "1s of F in TiF4, bonded to Ti, and to Hf of the surface; counted from free TiF4's F bonded to Ti; its sort is unchecked against measurements", "r²SCAN": -2.36, "HSE06": -2.38, "PBEsol": -2.42}, {"member": "amorphous SiO₂ with 4.1 OH per nm²", "note": "1s of F in TiF4, bonded to Ti; counted from free TiF4's F bonded to Ti; its sort is unchecked against measurements", "r²SCAN": -2.31, "HSE06": -2.36, "PBEsol": -2.34}, {"member": "α-cristobalite SiO₂(101) with 4.9 single silanols per nm²", "note": "1s of F in TiF4, bonded to Ti; counted from free TiF4's F bonded to Ti; its sort is unchecked against measurements", "r²SCAN": -1.89, "HSE06": -1.94, "PBEsol": -1.91}, {"member": "α-cristobalite SiO₂(101) with 2.4 OSiMe₃ and 2.4 OH per nm²", "note": "1s of F in TiF4, bonded to Ti; counted from free TiF4's F bonded to Ti; its sort is unchecked against measurements", "r²SCAN": -2.31, "HSE06": -2.33, "PBEsol": -2.34}], "agreement": {"margin": 0.1, "all methods": {"on_each_member's_sign": {"agree": 10, "disagree": 0}, "on_each_pair's_order": {"agree": 37, "disagree": 0, "too_close_to_tell": 8}}, "PBEsol against r²SCAN": {"on_each_member's_sign": {"agree": 10, "disagree": 0}, "on_each_pair's_order": {"agree": 37, "disagree": 0, "too_close_to_tell": 8}, "mean_difference": 0.038, "mean_absolute_difference_as_percent_of_the_mean_size": 2.2, "mean_absolute_difference_in_changes_between_members_as_percent_of_their_mean_size": 8.9}, "HSE06 against r²SCAN": {"on_each_member's_sign": {"agree": 6, "disagree": 0}, "on_each_pair's_order": {"agree": 12, "disagree": 0, "too_close_to_tell": 3}, "mean_difference": -0.0317, "mean_absolute_difference_as_percent_of_the_mean_size": 1.2, "mean_absolute_difference_in_changes_between_members_as_percent_of_their_mean_size": 1.9}, "RPBE against r²SCAN": {"on_each_member's_sign": {"agree": 4, "disagree": 0}, "on_each_pair's_order": {"agree": 5, "disagree": 0, "too_close_to_tell": 1}, "mean_difference": -0.055, "mean_absolute_difference_as_percent_of_the_mean_size": 1.3, "mean_absolute_difference_in_changes_between_members_as_percent_of_their_mean_size": 3.0}}}, {"quantity": "shift from the substrate's own line, of a surface atom that the species has changed, in eV", "methods_and_checks": ["Plane-wave PAW DFT in VASP 6.6.1, as the difference of total energies with and without a core hole, corrected on a surface for the hole's periodic images. Each functional takes the same structure, which r²SCAN+rVV10 in our DFT code relaxed, mostly from a learned potential's proposal. Each element's binding energies are tied to one measured line, so the functionals' agreement on their size shows little, and it's their changes between members that test them. The runs have a frozen core, and on our test molecules r²SCAN's 2p shifts of Al, Si, P and S were on average 6 to 7% larger than all-electron PySCF's, by up to 0.6 eV, and some metals' were off by as large a share or more. A small shift whose initial- and final-state parts nearly cancel can be off by a larger one. A member with unlike atoms of an element gives the sort that its note names. Unless the quantity names an element, that atom can be of another element from one member to the next, as the one that binds comes first. Outside metals each face has its own zero, its vacuum level, so a change of binding energy between faces includes that of their potentials, and spectra wouldn't show it as it stands. Members can differ in their site and coverage, and their own records have the known errors."], "members": [{"member": "bare Ru(0001)", "note": "3d5/2 of surface Ru bonded to 9 Ru, and to F of the species; its sort is unchecked against measurements", "r²SCAN": -0.16, "RPBE": -0.16, "PBEsol": -0.13}, {"member": "Ru(0001), with a quarter layer of O in hcp hollows (2×2)", "note": "3d5/2 of surface Ru bonded to 9 Ru, and to F of the species; its sort is unchecked against measurements", "r²SCAN": -0.22, "RPBE": -0.21, "PBEsol": -0.18}, {"member": "bare Mo(110)", "note": "3d5/2 of surface Mo bonded to 10 Mo, and to F of the species; its sort is unchecked against measurements", "r²SCAN": 0.14, "RPBE": 0.1, "PBEsol": 0.11}, {"member": "bare TiN(100)", "note": "2p3/2 of surface Ti bonded to 5 N, and to F of the species; its sort is unchecked against measurements", "r²SCAN": 0.19, "RPBE": 0.16, "PBEsol": 0.16}, {"member": "β-Si₃N₄(0001) with 6.0 NH₂ and 6.0 NH per nm²", "note": "1s of surface N bonded to 2 H and Si, and to Ti of the species; its sort is unchecked against measurements", "r²SCAN": 2.8, "HSE06": 2.88, "PBEsol": 2.6}, {"member": "hydroxylated α-Al₂O₃(0001), with 15.3 bridging OH per nm²", "note": "1s of surface O bonded to H and Al, and to Ti of the species; its own record has a doubt; its sort is unchecked against measurements", "r²SCAN": 2.35, "HSE06": 2.43, "PBEsol": 2.19}, {"member": "hydroxylated monoclinic HfO₂(-111), with 2.3 terminal OH and 2.3 bridging OH per nm²", "note": "4f7/2 of surface Hf bonded to 6 O, and to F of the species; its sort is unchecked against measurements", "r²SCAN": 0.2, "HSE06": 0.22, "PBEsol": 0.19}, {"member": "amorphous SiO₂ with 4.1 OH per nm²", "note": "1s of surface O bonded to H and Si, and to Ti of the species; the mean of 1 at 0.35 and 1 at 1.33 in r²SCAN; its sort is unchecked against measurements", "r²SCAN": 0.84, "HSE06": 0.9, "PBEsol": 0.78}, {"member": "α-cristobalite SiO₂(101) with 4.9 single silanols per nm²", "note": "1s of surface O bonded to H and Si, and to Ti of the species; its sort is unchecked against measurements", "r²SCAN": 1.51, "HSE06": 1.55, "PBEsol": 1.45}, {"member": "α-cristobalite SiO₂(101) with 2.4 OSiMe₃ and 2.4 OH per nm²", "note": "1s of surface O bonded to H and Si, and to Ti of the species; its sort is unchecked against measurements", "r²SCAN": 1.61, "HSE06": 1.66, "PBEsol": 1.51}], "agreement": {"margin": 0.1, "all methods": {"on_each_member's_sign": {"agree": 9, "disagree": 0, "too_close_to_tell": 1}, "on_each_pair's_order": {"agree": 40, "disagree": 0, "too_close_to_tell": 5}}, "PBEsol against r²SCAN": {"on_each_member's_sign": {"agree": 10, "disagree": 0}, "on_each_pair's_order": {"agree": 40, "disagree": 0, "too_close_to_tell": 5}, "mean_difference": -0.058, "mean_absolute_difference_as_percent_of_the_mean_size": 7.2, "mean_absolute_difference_in_changes_between_members_as_percent_of_their_mean_size": 7.2}, "HSE06 against r²SCAN": {"on_each_member's_sign": {"agree": 6, "disagree": 0}, "on_each_pair's_order": {"agree": 14, "disagree": 0, "too_close_to_tell": 1}, "mean_difference": 0.055, "mean_absolute_difference_as_percent_of_the_mean_size": 3.5, "mean_absolute_difference_in_changes_between_members_as_percent_of_their_mean_size": 2.4}, "RPBE against r²SCAN": {"on_each_member's_sign": {"agree": 3, "disagree": 0, "too_close_to_tell": 1}, "on_each_pair's_order": {"agree": 4, "disagree": 0, "too_close_to_tell": 2}, "mean_difference": -0.015, "mean_absolute_difference_as_percent_of_the_mean_size": 11.3, "mean_absolute_difference_in_changes_between_members_as_percent_of_their_mean_size": 11.8}}}, {"quantity": "F 1s binding energy from the clean face's vacuum level, in eV", "methods_and_checks": ["Plane-wave PAW DFT in VASP 6.6.1, as the difference of total energies with and without a core hole, corrected on a surface for the hole's periodic images. Each functional takes the same structure, which r²SCAN+rVV10 in our DFT code relaxed, mostly from a learned potential's proposal. Each element's binding energies are tied to one measured line, so the functionals' agreement on their size shows little, and it's their changes between members that test them. The runs have a frozen core, and on our test molecules r²SCAN's 2p shifts of Al, Si, P and S were on average 6 to 7% larger than all-electron PySCF's, by up to 0.6 eV, and some metals' were off by as large a share or more. A small shift whose initial- and final-state parts nearly cancel can be off by a larger one. A member with unlike atoms of an element gives the sort that its note names. Unless the quantity names an element, that atom can be of another element from one member to the next, as the one that binds comes first. Outside metals each face has its own zero, its vacuum level, so a change of binding energy between faces includes that of their potentials, and spectra wouldn't show it as it stands. Members can differ in their site and coverage, and their own records have the known errors."], "members": [{"member": "β-Si₃N₄(0001) with 6.0 NH₂ and 6.0 NH per nm²", "note": "1s of F in TiF4, bonded to Ti; the mean of 2 at 688.76 and 2 at 689.23 in r²SCAN; its sort is unchecked against measurements", "r²SCAN": 689.0, "HSE06": 689.0, "PBEsol": 688.96}, {"member": "hydroxylated α-Al₂O₃(0001), with 15.3 bridging OH per nm²", "note": "1s of F in TiF4, bonded to Ti; the mean of 2 at 689.10 and 2 at 689.48 in r²SCAN; its own record has a doubt; its sort is unchecked against measurements", "r²SCAN": 689.29, "HSE06": 689.29, "PBEsol": 689.27}, {"member": "hydroxylated monoclinic HfO₂(-111), with 2.3 terminal OH and 2.3 bridging OH per nm²", "note": "1s of F in TiF4, bonded to Ti, and to Hf of the surface; its sort is unchecked against measurements", "r²SCAN": 690.46, "HSE06": 690.47, "PBEsol": 690.39}, {"member": "amorphous SiO₂ with 4.1 OH per nm²", "note": "1s of F in TiF4, bonded to Ti; its sort is unchecked against measurements", "r²SCAN": 690.51, "HSE06": 690.49, "PBEsol": 690.47}, {"member": "α-cristobalite SiO₂(101) with 4.9 single silanols per nm²", "note": "1s of F in TiF4, bonded to Ti; its sort is unchecked against measurements", "r²SCAN": 690.93, "HSE06": 690.92, "PBEsol": 690.9}, {"member": "α-cristobalite SiO₂(101) with 2.4 OSiMe₃ and 2.4 OH per nm²", "note": "1s of F in TiF4, bonded to Ti; its sort is unchecked against measurements", "r²SCAN": 690.52, "HSE06": 690.52, "PBEsol": 690.47}], "agreement": {"margin": 0.1, "all methods": {"on_each_member's_sign": {"agree": 6, "disagree": 0}, "on_each_pair's_order": {"agree": 12, "disagree": 0, "too_close_to_tell": 3}}, "HSE06 against r²SCAN": {"on_each_member's_sign": {"agree": 6, "disagree": 0}, "on_each_pair's_order": {"agree": 12, "disagree": 0, "too_close_to_tell": 3}, "mean_difference": -0.00333, "mean_absolute_difference_as_percent_of_the_mean_size": 0.0, "mean_absolute_difference_in_changes_between_members_as_percent_of_their_mean_size": 1.3}, "PBEsol against r²SCAN": {"on_each_member's_sign": {"agree": 6, "disagree": 0}, "on_each_pair's_order": {"agree": 12, "disagree": 0, "too_close_to_tell": 3}, "mean_difference": -0.0417, "mean_absolute_difference_as_percent_of_the_mean_size": 0.0, "mean_absolute_difference_in_changes_between_members_as_percent_of_their_mean_size": 2.3}}}, {"quantity": "Ti 2p3/2 binding energy from the clean face's vacuum level, in eV", "methods_and_checks": ["Plane-wave PAW DFT in VASP 6.6.1, as the difference of total energies with and without a core hole, corrected on a surface for the hole's periodic images. Each functional takes the same structure, which r²SCAN+rVV10 in our DFT code relaxed, mostly from a learned potential's proposal. Each element's binding energies are tied to one measured line, so the functionals' agreement on their size shows little, and it's their changes between members that test them. The runs have a frozen core, and on our test molecules r²SCAN's 2p shifts of Al, Si, P and S were on average 6 to 7% larger than all-electron PySCF's, by up to 0.6 eV, and some metals' were off by as large a share or more. A small shift whose initial- and final-state parts nearly cancel can be off by a larger one. A member with unlike atoms of an element gives the sort that its note names. Unless the quantity names an element, that atom can be of another element from one member to the next, as the one that binds comes first. Outside metals each face has its own zero, its vacuum level, so a change of binding energy between faces includes that of their potentials, and spectra wouldn't show it as it stands. Members can differ in their site and coverage, and their own records have the known errors."], "members": [{"member": "hydroxylated monoclinic HfO₂(-111), with 2.3 terminal OH and 2.3 bridging OH per nm²", "note": "2p3/2 of Ti in TiF4, bonded to 4 F, and to 2 O of the surface; its own record has a doubt; its sort is unchecked against measurements. Its energy was slow to settle, probably as electrons drifted into a level that the hole pulls down, so every functional's value may include some or all of that transfer. Its values, but for PBEsol's, are from a second start, which stops sooner, with less transfer of electrons, and where a transfer is real the first may be the better.", "r²SCAN": 464.24, "HSE06": 464.66, "PBEsol": 463.76}, {"member": "amorphous SiO₂ with 4.1 OH per nm²", "note": "2p3/2 of Ti in TiF4, bonded to 4 F, and to 2 O of the surface; its own record has a doubt; its sort is unchecked against measurements. Its energy was slow to settle, probably as electrons drifted into a level that the hole pulls down, so every functional's value may include some or all of that transfer. Its values, but for PBEsol's, are from a second start, which stops sooner, with less transfer of electrons, and where a transfer is real the first may be the better.", "r²SCAN": 465.51, "HSE06": 465.86, "PBEsol": 465.0}, {"member": "α-cristobalite SiO₂(101) with 4.9 single silanols per nm²", "note": "2p3/2 of Ti in TiF4, bonded to 4 F, and to 2 O of the surface; its own record has a doubt; its sort is unchecked against measurements. Its energy was slow to settle, probably as electrons drifted into a level that the hole pulls down, so every functional's value may include some or all of that transfer. Its values, but for PBEsol's, are from a second start, which stops sooner, with less transfer of electrons, and where a transfer is real the first may be the better.", "HSE06": 466.26, "PBEsol": 465.39}, {"member": "α-cristobalite SiO₂(101) with 2.4 OSiMe₃ and 2.4 OH per nm²", "note": "2p3/2 of Ti in TiF4, bonded to 4 F, and to O of the surface; its own record has a doubt; its sort is unchecked against measurements. Its energy was slow to settle, probably as electrons drifted into a level that the hole pulls down, so every functional's value may include some or all of that transfer.", "r²SCAN": 464.64, "HSE06": 465.2, "PBEsol": 464.18}]}]}